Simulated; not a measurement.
{"formula": "BaSi4O9", "space_group": "P-6c2", "property": "barrier to an ion's migration", "of": {"ion": "Ba", "charge": 2, "mechanism": "vacancy", "path": "the easiest"}, "method": {"name": "r²SCAN in a supercell, on paths from nudged elastic bands in the learned potential PET-MAD", "program": "The DFT code, with UPET 0.3.1 and ASE 3.30 for the paths", "known_error": "For doubly charged ions in crystals without moments we have compared only four barriers with measurements, which plain r²SCAN missed by 0.1 to 0.3 eV, three of them too low."}, "notes": ["The barrier is the least energy, above the lowest form of one isolated vacancy, at which the hops that were found join into an endless path. The energy to make the vacancy, its binding to other defects, and zero-point motion are left out.", "The supercell has 84 atoms and repeats every 9.4 Å, with the crystal's lattice held. The vacancy is made by removing Ba²⁺, against a uniform background charge, so no polaron goes with it.", "The potential's own values and the size corrections come from structures that the learned potential PET-MAD relaxed and DFT didn't. The potential was trained on r²SCAN, and has no notion of charge.", "Each energy has its own size correction, for the strain between the defect and its periodic copies, which the potential finds in a cell of 252 atoms. By a sum over point charges, the charge's interaction with its copies makes the barrier too high by about 2.8 eV divided by the static permittivity, which wasn't calculated.", "The search follows a limited number of forms and hops, and can miss a lower path.", "Fixed settings of the search for hops, unless a run says otherwise: BFGS relaxes the defect's forms to 0.015 eV/Å or for 150 steps, whichever comes first. A band starts with 5 to 9 images between its ends, and has springs of 1 eV/Å² and the improved tangent. FIRE moves it to 0.3 eV/Å or for 25 steps, and then, with its top image climbing and looser limits for the others, to 0.04 eV/Å or for 80 steps. A band that passes a resting place is split there. A top image that hasn't settled is then moved on its own, by BFGS. A hop is given up if its ends relax to other places, if over 0.12 eV/Å is left on its top image, or if an atom jumps over 2.2 Å between images. In a larger cell BFGS relaxes each form and saddle to 0.01 eV/Å or for 110 steps, with a saddle kept from moving along its band. Any band still running 120 minutes into the search is stopped, and so is any relaxation at 180 minutes.", "Fixed settings of DFT's correction of a hop: it takes up to 10 quasi-Newton steps, which start from the potential's force constants and move no atom over 0.2 Å. They end once the next is predicted to change the energy by under 0.02 eV, or 0.06 after the last that is allowed, and that change is added. A saddle whose first forces reach 0.15 eV/Å (rms) is also tested by a step off it, if any step is left.", "The remaining notes are on the crystal's structure and ground state.", "The gap in r²SCAN is typically 20 to 30% too narrow, by our tests."], "caution": "Some of these results are doubtful; see the notes after them.", "structure": {"cell": {"a": 6.511, "c": 9.376}, "sites": [["Ba", "2a", 0, 0, 0], ["Si", "2c", "1/3", "2/3", 0], ["Si", "6k", 0.4544, 0.0328, 0.25], ["O", "6k", 0.4024, 0.2567, 0.25], ["O", "12l", 0.1102, 0.4395, 0.107]], "relaxed_in": "r²SCAN", "starting_structure": "a calculated one from the Materials Project"}, "values": {"barrier_eV": 2.09, "path_crosses_the_crystal": "along c", "hops_calculated_in_DFT": [{"between": "two Ba sites", "length_Å": 4.69, "direction": "along c", "saddle_above_the_lowest_form_eV": 2.09}], "neighbours_of_the_moving_ion": {"at_the_limiting_saddle": "9 O at 2.54 to 2.92 Å and 3 Si at 3.02 Å", "nearest_other_atom_there": "Si at 3.76 Å", "nearest_O_there_had_they_not_moved": "2.30 to 2.91 Å", "nearest_O_when_it_is_on_its_lattice_site": "6 at 2.77 Å"}, "size_correction_in_the_barrier_eV": -0.4, "by_the_learned_potential_alone": {"barrier_eV": 2.18, "energies_along_the_limiting_hop_without_size_correction_eV": [0.0, 0.25, 0.93, 1.79, 2.41, 2.58, 2.35, 1.7, 0.86, 0.22, 0.0], "limiting_hop_bows_by_Å": 0.0}}, "ground_state": {"method": "r²SCAN", "program": "dft", "energy_above_hull_meV_per_atom": 9, "magnetic_order": "none"}, "notes_on_the_results": {"notes": ["On the potential's vacancy and saddle, r²SCAN found forces of 0.29 eV/Å (rms). Relaxing them in r²SCAN moved atoms by up to 0.03 Å. That took 1 step for the vacancy and 1 step for the saddle.", "Joining hops into one network in all three directions takes 4.17 eV, by a calculation that rests partly on structures which only the potential relaxed. The search tries no hop longer than 6.9 Å, and the 4.17 eV hop is nearly that long, so it may have missed a lower path.", "In the supercell the potential has 2.58 eV for the saddle that limits its own easiest path, and on the same structures, with no atom moved, a second potential, PET-OMat, has 2.42 eV."]}, "run_times": {"this_property": ["The learned potential PET-MAD, relaxations and nudged elastic bands for a vacancy's hops (83 atoms, at least 2 paths, minima and saddles relaxed again with 251 atoms): 8.9 min on 16 vCPUs (AMD EPYC).", "The learned potential PET-MAD, finite-difference Hessian to precondition DFT's steps, 2 runs (83 atoms): 1.8 min each on 4 vCPUs (Intel Xeon).", "r²SCAN single point, 5 runs (83 atoms, 1 k-point, charged cell): 18 to 23 s each on 4 vCPUs (AMD EPYC), summing to 1.8 min.", "Together these used 2.7 vCPU-hours."]}}